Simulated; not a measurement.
{"formula": "Li4Pd3Si", "space_group": "R32", "property": "Bader charges", "method": {"name": "r²SCAN, with Bader's analysis of the density", "program": "our DFT code", "known_error": "In our tests on over 100 crystals, our DFT code's and VASP's mean charges of an element differed by 0.01 e in the median, and by about 0.3 e at most, in perchlorates, where our DFT code's match a calculation with all the electrons."}, "notes": ["A Bader charge is not an oxidation state: in a salt it's usually smaller, and in an alloy it also counts how the atoms share the space.", "Our own script averages the atoms' charges, and gives any maximum of the density on a bond between two like atoms of a non-metal or metalloid to those atoms.", "Electrons between the atoms, as in an electride, count as an atom's unless the density has a maximum there."], "values": {"mean_charges_e": {"Li": 0.85, "Pd": -1.33, "Si": 0.59}, "mean_basin_volumes_Å3": {"Li": 3.7, "Pd": 29.4, "Si": 12.9}}, "structure": {"cell": {"a": 6.937, "c": 16.646}, "sites": [["Li", "6c", 0, 0, 0.2262], ["Li", "18f", 0.0193, 0.259, 0.9193], ["Pd", "9d", 0.6049, 0, 0], ["Pd", "9e", 0.7477, 0, 0.5], ["Si", "6c", 0, 0, 0.3969]], "relaxed_in": "r²SCAN", "starting_structure": "a calculated one, made by putting other elements into a structure from the Materials Project or the Crystallography Open Database and relaxing it with the learned potential PET-OMat"}, "ground_state": {"method": "r²SCAN", "program": "our DFT code", "energy_above_hull_meV_per_atom": 0, "magnetic_order": "none"}, "run_times": {"this_property": ["Our DFT code, r²SCAN single point with Bader charges (16 atoms, 432 k-points): 18 s on 16 vCPUs (Intel Xeon)."]}}